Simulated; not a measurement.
{"formula": "TiPd2Pt9", "space_group": "P4/mmm", "property": "electric field gradients and quadrupole couplings", "method": {"name": "r²SCAN", "program": "our DFT code", "known_error": "These runs use's own PAW data, which differ from the ground state's."}, "notes": ["The gradients are for atoms at rest. Vzz is the tensor's principal value of largest size. A coupling is the size of eQVzz/h, for the isotope's tabulated quadrupole moment Q (Stone, IAEA, INDC(NDS)-0833, 2021). A site's number counts its element's sites in the structure's order.", "Spin–orbit coupling is left out, which can move the gradients at and beside Pt. In our tests it moved some heavy elements' by next to nothing, and Bi's in Bi₂Se₃ by over half."], "caution": "Some of these results are doubtful; see the notes after them.", "structure": {"cell": {"a": 3.921, "c": 11.803}, "sites": [["Ti", "1a", 0, 0, 0], ["Pd", "2g", 0, 0, 0.3336], ["Pt", "1c", 0.5, 0.5, 0], ["Pt", "2e", 0, 0.5, 0.5], ["Pt", "2h", 0.5, 0.5, 0.3299], ["Pt", "4i", 0, 0.5, 0.161]], "relaxed_in": "r²SCAN", "starting_structure": "a calculated one from the Alexandria database"}, "values": {"sites": {"Ti": {"Vzz_1e21_V_per_m2": -1.01, "asymmetry": 0.0, "isotope": "49Ti", "quadrupole_coupling_size_MHz": 6.03, "highest_NQR_line_MHz": 1.29}, "Pd": {"Vzz_1e21_V_per_m2": -1.89, "asymmetry": 0.0, "isotope": "105Pd", "quadrupole_coupling_size_MHz": 30.1, "highest_NQR_line_MHz": 9.04}, "Pt1": {"Vzz_1e21_V_per_m2": -8.56, "asymmetry": 0.0, "Vzz_axis": "along c"}, "Pt2": {"Vzz_1e21_V_per_m2": 4.17, "asymmetry": 0.4, "Vzz_axis": "at right angles to c"}, "Pt3": {"Vzz_1e21_V_per_m2": 3.25, "asymmetry": 0.0, "Vzz_axis": "along c"}, "Pt4": {"Vzz_1e21_V_per_m2": -3.31, "asymmetry": 0.66, "Vzz_axis": "at right angles to c"}}}, "ground_state": {"method": "r²SCAN", "program": "our DFT code", "energy_above_hull_meV_per_atom": 17, "magnetic_order": "none"}, "notes_on_the_results": {"notes": ["At Pt4, a coarser mesh of k-points changes the gradient by 9%.", "By Löwdin's projections in our DFT code, Pt1's d orbitals hold 8.91 electrons, and dxy + dx²−y² − (dxz + dyz)/2 − dz² is +0.03, with z along the axis of Vzz; Pt2's d orbitals hold 8.97 electrons, and dxy + dx²−y² − (dxz + dyz)/2 − dz² is +0.08, with z along the axis of Vzz; Pt4's d orbitals hold 8.94 electrons, and dxy + dx²−y² − (dxz + dyz)/2 − dz² is +0.05, with z along the axis of Vzz. These counts move charge from anions to cations, so they compare only between sites with like neighbours, and to about 0.03 electron. A positive imbalance makes Vzz more positive, but uneven p orbitals, which aren't counted, often outweigh it.", "The gradient at Pd, Pt1, Pt2, Pt3 and Pt4 is what is left of large parts that cancel. In our repeats of gradients over 0.3 × 10²¹ V/m² that passed our other checks, our DFT code's and VASP's sizes differed by over a quarter at 3 of 36 sites of Pd.", "At Ti and Pd, a coarser mesh of k-points may change the gradient by up to a quarter, or by 0.04 × 10²¹ V/m² where it is small.", "We haven't compared a gradient at Pt1, Pt2, Pt3 and Pt4 with measurement, so the known error doesn't cover it."]}, "run_times": {"this_property": ["Our DFT code, r²SCAN single point with electric field gradients (12 atoms, 1,014 k-points): 57 s on 4 vCPUs (Intel Xeon).", "Our DFT code, r²SCAN single point with electric field gradients on a coarser k-mesh as a check (12 atoms, 486 k-points): 12 s on 4 vCPUs (AMD EPYC).", "Our DFT code, r²SCAN single point (12 atoms, 486 k-points): 23 s on 4 vCPUs (AMD EPYC).", "Together these used 6.1 vCPU-minutes."]}}